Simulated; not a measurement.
{"formula": "FePt2Au", "space_group": "R-3m", "property": "Bader charges", "method": {"name": "r²SCAN, with Bader's analysis of the density", "program": "our DFT code", "known_error": "In our tests on over 100 crystals, our DFT code's and VASP's mean charges of an element differed by 0.01 e in the median, and by about 0.3 e at most, in perchlorates, where our DFT code's match a calculation with all the electrons."}, "notes": ["A Bader charge is not an oxidation state: in a salt it's usually smaller, and in an alloy it also counts how the atoms share the space.", "Our own script averages the atoms' charges, and gives any maximum of the density on a bond between two like atoms of a non-metal or metalloid to those atoms.", "Electrons between the atoms, as in an electride, count as an atom's unless the density has a maximum there.", "The values leave out spin–orbit coupling.", "The remaining notes are on the crystal's structure and ground state.", "r²SCAN puts the magnetic metals Cr, Fe and Co too low in energy beside many of their compounds, so one that has been made can seem unstable, most of all where that element is among its competing phases.", "r²SCAN can give a metal moments that are too large, or that the real one lacks, and can choose the wrong order."], "caution": "The crystal's structure or ground state is in some doubt; see the notes after the results.", "structure": {"cell": {"a": 2.783, "c": 27.306}, "sites": [["Fe", "3a", 0, 0, 0], ["Pt", "6c", 0, 0, 0.2577], ["Au", "3b", 0, 0, 0.5]], "relaxed_in": "r²SCAN", "starting_structure": "a calculated one from the Alexandria database"}, "values": {"mean_charges_e": {"Fe": 0.75, "Pt": -0.37, "Au": -0.02}, "mean_basin_volumes_Å3": {"Fe": 10.4, "Pt": 17.0, "Au": 16.6}}, "ground_state": {"method": "r²SCAN", "program": "our DFT code", "energy_above_hull_meV_per_atom": 79, "magnetic_order": "antiferromagnetic", "kind_of_order_is_decided_in_this_method": false}, "notes_on_the_results": {"notes": ["The remaining notes are on the crystal's structure and ground state.", "The magnetic order is undecided, since the lowest states are too close to rank with confidence."]}, "run_times": {"this_property": ["Our DFT code, r²SCAN single point with Bader charges (8 atoms, 1,728 k-points, spin-polarised): 47 s on 16 vCPUs (AMD EPYC)."]}}